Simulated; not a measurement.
{"formula": "Zr4PtZn", "space_group": "I422", "property": "Bader charges", "method": {"name": "r²SCAN, with Bader's analysis of the density", "program": "our DFT code", "known_error": "In our tests on over 100 crystals, our DFT code's and VASP's mean charges of an element differed by 0.01 e in the median, and by about 0.3 e at most, in perchlorates, where our DFT code's match a calculation with all the electrons."}, "notes": ["A Bader charge is not an oxidation state: in a salt it's usually smaller, and in an alloy it also counts how the atoms share the space.", "Our own script averages the atoms' charges, and gives any maximum of the density on a bond between two like atoms of a non-metal or metalloid to those atoms.", "Electrons between the atoms, as in an electride, count as an atom's unless the density has a maximum there.", "The values leave out spin–orbit coupling."], "structure": {"cell": {"a": 6.737, "c": 5.317}, "sites": [["Zr", "8j", 0.1574, 0.6574, 0.25], ["Pt", "2a", 0, 0, 0], ["Zn", "2b", 0, 0, 0.5]], "relaxed_in": "r²SCAN", "starting_structure": "a calculated one, made by putting other elements into a structure from the Materials Project or the Crystallography Open Database and relaxing it with the learned potential PET-OMat"}, "values": {"mean_charges_e": {"Zr": 0.8, "Pt": -2.12, "Zn": -1.09}, "mean_basin_volumes_Å3": {"Zr": 19.1, "Pt": 25.7, "Zn": 18.7}}, "ground_state": {"method": "r²SCAN", "program": "our DFT code", "energy_above_hull_meV_per_atom": 22, "magnetic_order": "none"}, "run_times": {"this_property": ["Our DFT code, r²SCAN single point with Bader charges (6 atoms, 720 k-points): 27 s on 4 vCPUs (AMD EPYC)."]}}